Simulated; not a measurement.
{"formula": "CaFe2Ga", "space_group": "Pmma", "property": "relaxed structure and formation energy", "method": {"name": "r²SCAN", "program": "dft", "known_error": "On magnetic metals in our tests, it missed measured formation enthalpies by 0.08 eV per atom and volumes by 2% on average. Its competing phases and elements may have used any of our builds. Put on one zero, their energies agreed within 0.13 meV per atom in nine of ten, but about one magnetic run in fifty ended in another state."}, "notes": ["A learned potential took the relaxation's first steps, and DFT finished it. No distortion of lower symmetry was looked for, except any that an order of spins or orbitals brings, so the crystal may be unstable against one.", "The hull is built from a list of measured and predicted phases of these elements, in the same method. Most of those were relaxed by a learned potential and then loosely by DFT, which in a few left the potential's cell as it was.", "In our tests the cohesive energies of 22 transition metals missed by 0.4 eV per atom on average, and a compound carries its elements' errors in proportion.", "The states at the Fermi level are averaged over about 0.1 eV.", "A label such as Fe1 counts that element's sites, in the structure's order.", "Our list of phases has no other structure of this formula, so none was compared.", "r²SCAN puts the magnetic metals Cr, Fe and Co too low in energy beside many of their compounds, so one that has been made can seem unstable, most of all where that element is among its competing phases. In our tests, the formation energies of CoSb, Co₂P, Zr₂Co, HfCo₂, FeGe, FeSi and Cr₃Si lay about 0.1 to 0.2 eV per atom above measured ones, but those of Pt's alloys with Cr or Fe (CrPt₃, FePt, FePt₃ and Fe₃Pt) lay about as far below.", "r²SCAN can give a metal moments that are too large, or that the real one lacks, and can choose the wrong order."], "values": {"formation_energy_eV_per_atom": -0.129, "energy_above_hull_meV_per_atom": 139, "cohesive_energy_eV_per_atom": 3.69, "band_gap_eV": 0.0, "states_at_fermi_level_per_eV_per_atom": 0.6, "unenhanced_sommerfeld_coefficient_mJ_per_K2_per_mol_of_atoms": 1.43, "density_g_per_cm3": 5.12, "volume_Å3_per_atom": 17.95, "magnetic_order": "ferromagnetic", "kind_of_order_is_decided_in_this_method": true, "net_moment_μB_per_formula_unit": 4.61, "dimensions_of_bonding": 3, "is_polar": false, "nearest_neighbours_Å": {"Fe–Fe": 2.44, "Fe–Ga": 2.51, "Ca–Fe": 2.97}, "neighbours": {"Ca": "7 Fe (1 at 2.97, 2 at 3.07 and 4 at 3.30 Å), 6 Ga (2 at 3.23 and 4 at 3.24 Å) and 2 Ca at 3.56 Å", "Fe1": "6 Fe (4 at 2.44 and 2 at 2.57 Å), 2 Ga at 2.56 Å and 4 Ca at 3.30 Å [icosahedron]", "Fe2": "6 Fe (4 at 2.44 and 2 at 2.89 Å), 2 Ga at 2.51 Å and 3 Ca (1 at 2.97 and 2 at 3.07 Å)", "Ga": "4 Fe (2 at 2.51 and 2 at 2.56 Å) and 6 Ca (2 at 3.23 and 4 at 3.24 Å)"}, "shortest_distances_of_other_pairs_Å": {"Ga–Ga": 3.71}, "lowest_mixture_of_other_formulas": [{"formula": "CaGa", "space_group": "Cmcm", "share_of_atoms": 0.5, "formation_energy_eV_per_atom": -0.534, "structure_is_from": "the Materials Project"}, {"formula": "Fe", "share_of_atoms": 0.5}], "energy_above_that_mixture_meV_per_atom": 139}, "structure": {"cell": {"a": 5.15, "b": 3.928, "c": 7.098}, "sites": [["Ca", "2e", 0.25, 0, 0.3268], ["Fe", "2b", 0, 0.5, 0], ["Fe", "2e", 0.25, 0, 0.9079], ["Ga", "2f", 0.25, 0.5, 0.6886]], "relaxed_in": "r²SCAN", "before_relaxation": {"source": "a calculated one from the Alexandria database", "space_group": "Pmma", "cell": {"a": 4.992, "b": 3.964, "c": 7.068}, "sites": [["Ca", "2e", 0.25, 0, 0.3233], ["Fe", "2b", 0, 0.5, 0], ["Fe", "2e", 0.25, 0, 0.9122], ["Ga", "2f", 0.25, 0.5, 0.6872]]}}, "notes_on_the_results": {"notes": ["The formation energy is relative to fcc Ca, ferromagnetic bcc Fe and α-Ga."]}, "run_times": {"relaxation_and_ground_state": ["The learned potential PET-OMat, first guess at the structure, which DFT may not use (8 atoms): 8 s on 4 vCPUs (AMD EPYC).", "r²SCAN single point, 8 runs (8 atoms): from 12 s (72 k-points, spin-polarised) to 60 s (320 k-points, spin-polarised, light settings) on 4 vCPUs, summing to 3.2 min.", "r²SCAN single point, 19 runs (spin-polarised): from 8 s (16 atoms, 160 k-points, light settings) to 33 s (16 atoms, 330 k-points) on 16 vCPUs, summing to 4.6 min.", "r²SCAN relaxation, 5 runs (spin-polarised): from 15 s (8 atoms, 280 k-points, 7 steps) to 41 s (16 atoms, 140 k-points, 9 steps) on 16 vCPUs (AMD EPYC), summing to 2.2 min.", "r²SCAN single point with band energies (8 atoms, 660 k-points, bands at 282 k-points, spin-polarised): 17 s on 16 vCPUs (AMD EPYC).", "Together these used 2.1 vCPU-hours."]}}